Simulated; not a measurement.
{"formula": "ZnGa2S4", "space_group": "I-4", "property": "point defect", "of": {"defect": "S vacancy"}, "method": {"name": "DD-RSH-CAM supercell at one k-point, with the atoms held where r²SCAN left them after a search in PBEsol, and corrected for its size", "program": "VASP 6.6.1, with our DFT code for the band gap and the permittivities, and pydefect 0.10.1 for the correction", "known_error": "Seven anion vacancies' levels were 0.2 eV from measured ones on average."}, "notes": ["Charges from +2 to −2 were calculated, in a supercell of 56 atoms whose images lie 10.6 Å apart. There, at one mean-value k-point, away from Γ, VASP relaxed 14 defect structures with PBEsol, and then, with r²SCAN, the best at each charge that the defect held. A relaxation stops, often at its first step in the second functional, once it is predicted to gain under 4 meV more in the first or 8 meV in the second, and that gain is counted. One that runs out of steps may have up to 50 meV left. The size correction (after Kumagai and Oba) uses a static permittivity of 8.4 to 8.9 by axis.", "Only the nearest neighbours are listed, so longer bonds may be left out.", "The remaining notes are on the crystal's structure and ground state.", "The gap in r²SCAN is typically 20 to 30% too narrow, by our tests."], "values": {"host_band_gap_eV": 4.16, "stable_charges": [2, 0, -2], "further_charges_may_be_stable": true, "transition_levels": [{"charges": "+2/0", "above_valence_band_eV": 1.67, "below_conduction_band_eV": 2.49}, {"charges": "0/-2", "above_valence_band_eV": 3.38, "below_conduction_band_eV": 0.77}]}, "structure": {"cell": {"a": 5.311, "c": 10.399}, "sites": [["Zn", "2a", 0, 0, 0], ["Ga", "2b", 0, 0, 0.5], ["Ga", "2c", 0, 0.5, 0.25], ["S", "8g", 0.241, 0.2503, 0.6301]], "relaxed_in": "r²SCAN", "starting_structure": "a calculated one from the Materials Project"}, "ground_state": {"method": "r²SCAN", "program": "our DFT code", "energy_above_hull_meV_per_atom": 0, "magnetic_order": "none"}, "notes_on_the_results": {"notes": ["VASP then ran DD-RSH-CAM on five of the defect's structures and on the perfect cell, with the atoms held. Those are the states that were stable in r²SCAN or might become so, and the hybrid hasn't tested any other charge. The valence-band top is the perfect cell's highest level, moved by r²SCAN's step from its k-point to the true top, and the gap of 4.2 eV is DD-RSH-CAM's by our DFT code. DD-RSH-CAM's share of exact exchange falls from 100% at short range to 18% at long range, which is the inverse of the crystal's electronic permittivity, and is half way between at 0.4 Å.", "As the Fermi level rises through the gap, the defect's charge goes from +2 to 0, then −2. (+2/0) lies 1.67 eV above the valence-band top and 2.49 eV below the conduction-band bottom. It takes more than one electron at once (negative U), and there the charge +1 lies 0.49 eV higher. (0/−2) lies 3.38 eV above the valence-band top and 0.77 eV below the conduction-band bottom. It takes more than one electron at once, but there the charge −1 lies 0.04 eV higher, so near that a negative U isn't shown.", "Counting from the valence-band top, the study from r²SCAN's energies, in HSE06's gap of 3.5 eV, has (+2/0) at 1.24 eV; (0/−2) at 2.85 eV. That puts (+2/0) 2.30 eV and (0/−2) 0.69 eV below HSE06's conduction-band bottom.", "At a charge of +2, its 2 nearest Ga (at first 2.29 Å away) move about 0.6 Å outwards, and its nearest Zn (at first 2.34 Å away) moves about 0.6 Å outwards. At a charge of 0, its 2 nearest Ga (at first 2.29 Å away) move about 0.4 Å inwards, and its nearest Zn (at first 2.34 Å away) moves about 0.55 Å outwards. At a charge of −2, one Zn atom nearby moves 1.1 Å towards the site, and then has 2 Ga at 2.46 to 2.51 Å and 2 S at 2.55 Å."]}, "run_times": {"this_property": ["Our DFT code, r²SCAN DFPT permittivity and Born charges with their ground state (7 atoms, 5×5×5 k-mesh, further k-points of its own for the field's response): 11 s on 16 vCPUs (AMD EPYC).", "Our DFT code, RPA@r²SCAN dielectric matrix at one q-point with its ground state (7 atoms, 4 k-points, 1,316 empty bands, 150 eV screening cutoff): 50 s on 16 vCPUs (Intel Xeon).", "Our DFT code, DD-RSH-CAM single point (7 atoms, 75 k-points): 25 s on 16 vCPUs (Intel Xeon).", "Our DFT code, DD-RSH-CAM's screened stand-in single point with band energies (7 atoms, 75 k-points, bands at 3 k-points): 61 s on 16 vCPUs (AMD EPYC).", "Our DFT code, r²SCAN single point (7 atoms, 75 k-points): 6 s on 4 vCPUs (AMD EPYC).", "Our DFT code, HSE06 single point with band energies (7 atoms, 75 k-points, bands at 3 k-points): 35 s on 16 vCPUs (AMD EPYC).", "Our DFT code, r²SCAN single point with band energies (7 atoms, 128 k-points, bands at 4 k-points): 7 s on 4 vCPUs (AMD EPYC).", "Our DFT code, r²SCAN DFPT Γ-point phonons, permittivity and Born charges with their ground state (7 atoms, 5×5×5 k-mesh, further k-points of its own for the field's response): 15 s on 16 vCPUs (AMD EPYC).", "pydefect, finite-size charge corrections, 18 runs: 2 to 3 s each on 4 vCPUs, summing to 47 s.", "Its runs, timed or not, include those on the perfect crystal, and the semilocal search for the defect's structures."]}}